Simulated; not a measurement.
{"formula": "Sr4MnSn3O12", "space_group": "Im-3m", "property": "phonon spectrum", "method": {"name": "harmonic phonons by finite displacements in r²SCAN+U", "program": "Our DFT code for the forces and phonopy 4.13 for the interpolation, with our own scripts for the force constants and sums", "known_error": "In our tests of r²SCAN, 11 of 136 crystals with a measured structure had an imaginary mode, and in 7 crystals whose lowest mode was at 20i to 73i cm⁻¹, VASP's lay within 9 cm⁻¹ of it."}, "notes": ["The force constants are from frozen waves at 5 distinct wavevectors, on a superlattice that is at least 13 Å across.", "Its magnetic state has less symmetry than its space group, as has any distortion that comes with it, which can split modes, and where it makes two kinds of one named point, the softer is listed.", "The LO–TO splitting is from Born charges and ε∞ found by perturbation theory in our DFT code with PBEsol+U, on the crystal as relaxed in PBEsol+U, with a U of 3.9 eV on Mn, so the longitudinal modes and the highest frequency are less sure than the rest.", "The zone's boundary is listed only where a wave doubles the cell.", "The dispersion's lines are in the reciprocal axes of the conventional cell, and run from Γ up to the wave that doubles the primitive cell. A point with * is interpolated, which is least sure for the lowest branches, and can make a real mode imaginary. At ζ = 0 the longitudinal modes have their shift for that direction. The moments make some equivalent directions unlike. Each line is only one of those, and its indices don't say which.", "A negative frequency is an imaginary one.", "The values leave out spin–orbit coupling.", "The remaining notes are on the crystal's structure and ground state.", "In our tests on oxides, the gap in r²SCAN with a U missed measured ones by 0.5 eV on average, and was about as often too wide as too narrow.", "r²SCAN+U can choose the wrong magnetic order, or give one to a crystal that really has none."], "caution": "Some of these results are doubtful; see the notes after them.", "structure": {"cell": {"a": 7.995}, "sites": [["Sr", "8c", 0.25, 0.25, 0.25], ["Mn", "2a", 0, 0, 0], ["Sn", "6b", 0, 0.5, 0.5], ["O", "12d", 0.25, 0, 0.5], ["O", "12e", 0.2412, 0, 0]], "relaxed_in": "r²SCAN+U (U = 1.7 eV on Mn)", "starting_structure": "a calculated one from the Alexandria database"}, "values": {"has_imaginary_modes": true, "most_imaginary_frequency_cm-1": -147, "most_imaginary_at": "H", "highest_frequency_cm-1": 857, "optical_frequencies_at_gamma_cm-1": [-128, -128, -128, 65, 78, 78, 78, 103, 103, 109, 109, 109, 116, 116, 116, 176, 176, 176, 208, 208, 208, 214, 214, 214, 233, 233, 233, 241, 241, 241, 241, 241, 241, 271, 271, 271, 347, 347, 347, 399, 399, 399, 400, 400, 400, 545, 545, 563, 563, 563, 623, 728, 765, 765, 765, 835, 835], "frequencies_at_zone_boundary_cm-1": {"H": [-147, -147, -147, 73, 73, 73, 103, 103, 103, 118, 118, 118, 125, 125, 125, 126, 126, 126, 155, 169, 169, 221, 221, 221, 229, 229, 229, 230, 230, 230, 241, 241, 241, 258, 258, 258, 261, 261, 261, 331, 331, 331, 370, 370, 370, 437, 437, 437, 557, 557, 566, 566, 566, 711, 765, 765, 765, 770, 770, 857], "N": [34, 49, 69, 70, 75, 79, 84, 92, 96, 96, 100, 105, 109, 113, 115, 120, 125, 125, 128, 131, 134, 140, 177, 183, 202, 204, 232, 232, 233, 235, 236, 249, 251, 275, 278, 284, 302, 305, 313, 317, 328, 336, 349, 381, 401, 402, 421, 426, 510, 565, 574, 574, 590, 681, 706, 732, 765, 817, 845, 849]}, "dispersion_cm-1": {"(ζ, 0, 0)": {"ζ = 0": [-128, -128, -128, 0, 0, 0, 65, 78, 78, 82, 103, 103, 109, 109, 109, 116, 116, 154, 176, 176, 176, 208, 208, 208, 214, 214, 218, 233, 233, 233, 241, 241, 241, 241, 241, 271, 271, 271, 347, 347, 347, 355, 399, 399, 400, 400, 400, 409, 545, 545, 563, 563, 623, 623, 728, 765, 765, 815, 835, 835], "ζ = 1/2*": [-137, 54, 54, 67, 67, 70, 74, 74, 87, 87, 103, 110, 111, 114, 114, 122, 122, 127, 130, 155, 155, 178, 192, 193, 222, 222, 228, 231, 232, 232, 238, 238, 248, 251, 251, 265, 302, 313, 313, 326, 326, 332, 374, 374, 384, 417, 427, 427, 536, 553, 565, 565, 597, 669, 726, 765, 765, 795, 824, 852], "ζ = 1": [-147, -147, -147, 73, 73, 73, 103, 103, 103, 118, 118, 118, 125, 125, 125, 126, 126, 126, 155, 169, 169, 221, 221, 221, 229, 229, 229, 230, 230, 230, 241, 241, 241, 258, 258, 258, 261, 261, 261, 331, 331, 331, 370, 370, 370, 437, 437, 437, 557, 557, 566, 566, 566, 711, 765, 765, 765, 770, 770, 857]}, "(ζ, ζ, 0)": {"ζ = 0": [-128, -128, -128, 0, 0, 0, 65, 78, 78, 82, 103, 103, 109, 109, 109, 116, 116, 154, 176, 176, 176, 208, 208, 208, 214, 214, 218, 233, 233, 233, 241, 241, 241, 241, 241, 271, 271, 271, 347, 347, 347, 355, 399, 399, 400, 400, 400, 409, 545, 545, 563, 563, 623, 623, 728, 765, 765, 815, 835, 835], "ζ = 1/4*": [-109, -103, -78, 54, 58, 68, 81, 84, 87, 97, 104, 105, 110, 111, 117, 120, 123, 154, 157, 162, 166, 177, 178, 196, 197, 201, 218, 219, 224, 237, 238, 248, 248, 249, 269, 289, 289, 291, 327, 333, 339, 349, 372, 391, 396, 400, 416, 421, 523, 549, 564, 581, 609, 643, 730, 743, 765, 816, 839, 843], "ζ = 1/2": [34, 49, 69, 70, 75, 79, 84, 92, 96, 96, 100, 105, 109, 113, 115, 120, 125, 125, 128, 131, 134, 140, 177, 183, 202, 204, 232, 232, 233, 235, 236, 249, 251, 275, 278, 284, 302, 305, 313, 317, 328, 336, 349, 381, 401, 402, 421, 426, 510, 565, 574, 574, 590, 681, 706, 732, 765, 817, 845, 849]}, "(ζ, ζ, ζ)": {"ζ = 0": [-128, -128, -128, 0, 0, 0, 65, 78, 78, 82, 103, 103, 109, 109, 109, 116, 116, 154, 176, 176, 176, 208, 208, 208, 214, 214, 218, 233, 233, 233, 241, 241, 241, 241, 241, 271, 271, 271, 347, 347, 347, 355, 399, 399, 400, 400, 400, 409, 545, 545, 563, 563, 623, 623, 728, 765, 765, 815, 835, 835], "ζ = 1/2*": [78, 78, 78, 85, 86, 86, 89, 104, 104, 104, 111, 111, 111, 111, 111, 118, 118, 118, 123, 123, 123, 139, 139, 139, 204, 223, 223, 235, 235, 235, 255, 255, 255, 289, 289, 289, 304, 304, 310, 310, 310, 354, 354, 354, 390, 418, 418, 418, 544, 544, 544, 591, 591, 704, 704, 704, 737, 849, 849, 849], "ζ = 1": [-147, -147, -147, 73, 73, 73, 103, 103, 103, 118, 118, 118, 125, 125, 125, 126, 126, 126, 155, 169, 169, 221, 221, 221, 229, 229, 229, 230, 230, 230, 241, 241, 241, 258, 258, 258, 261, 261, 261, 331, 331, 331, 370, 370, 370, 437, 437, 437, 557, 557, 566, 566, 566, 711, 765, 765, 765, 770, 770, 857]}}, "density_of_states": {"bin_width_cm-1": 50, "percent_of_modes": [1, 11, 18, 8, 11, 10, 8, 5, 5, 0, 2, 6, 1, 1, 4, 2, 4, 1], "percent_imaginary": 3.3}, "mean_frequency_cm-1": null, "zero_point_energy_meV_per_atom": null, "vibrational_entropy_J_per_K_mol_atoms": null, "isochoric_heat_capacity_J_per_K_mol_atoms": null}, "ground_state": {"method": "r²SCAN+U", "program": "our DFT code", "energy_above_hull_meV_per_atom": 48, "magnetic_order": "antiferromagnetic", "kind_of_order_is_decided_in_this_method": false}, "notes_on_the_results": {"notes": ["There are imaginary modes at 2 of the 5 wavevectors that were calculated. The lowest calculated mode is 147i cm⁻¹ at H. It has 100% of its kinetic energy on O. O moves furthest. So the crystal would distort at 0 K, unless zero-point motion prevents it. Heat can make such a structure stable, which harmonic phonons can't show.", "The optical frequencies at Γ are without the shift of the longitudinal modes, which takes none above the highest.", "The sums over the modes don't count as values, since they need every mode to be real. With every imaginary mode, which is 3.3% of all, taken as a real one of the same size, the sums over the zone give a mean frequency of 302 cm⁻¹, a zero-point energy of 56.1 meV per atom, and at 298 K an entropy of 25.1 and a heat capacity of 20.3 J/(K·mol of atoms). The lowest gap in the spectrum runs from 437 to 510 cm⁻¹.", "The forces are those of its calculated antiferromagnetic order at 0 K.", "The remaining notes are on the crystal's structure and ground state.", "The magnetic order is undecided, since the lowest states are too close to rank with confidence.", "The gap depends on the order: in r²SCAN+U and on the same k-points, another state, with a net moment of 3.0 μB per formula unit, has a gap that is 0.13 eV narrower."]}, "run_times": {"this_property": ["Our DFT code, r²SCAN+U single point, 87 runs (spin-polarised): from 31 s (40 atoms, 64 k-points) to 1.8 min (80 atoms, 32 k-points) on 16 vCPUs (AMD EPYC), summing to 1.8 h.", "Our DFT code, PBEsol+U single point (40 atoms, 18 k-points, spin-polarised): 25 s on 4 vCPUs (AMD EPYC).", "Our DFT code, PBEsol+U single point (40 atoms, 96 k-points, spin-polarised): 19 s on 16 vCPUs (AMD EPYC).", "Our DFT code, PBEsol+U relaxation (40 atoms, 18 k-points, spin-polarised, 5 steps): 17 s on 16 vCPUs (AMD EPYC).", "Our DFT code, PBEsol+U single point with band energies, 2 runs (40 atoms, 96 k-points, spin-polarised): 49 s (bands at 46 k-points) and 56 s (bands at 52 k-points) on 16 vCPUs (AMD EPYC).", "Our DFT code, PBEsol+U DFPT permittivity and Born charges with their ground state (40 atoms, 32 k-points, further k-points of its own for the field's response, spin-polarised): 2.2 min on 16 vCPUs (AMD EPYC).", "phonopy, phonon spectrum and thermal properties from given force constants (20 atoms): 12 s on 4 vCPUs (Intel Xeon).", "phonopy, phonon density of states from given force constants (20 atoms): 4 s on 4 vCPUs (Intel Xeon).", "phonopy, phonon dispersion from given force constants (20 atoms): 2 s on 4 vCPUs (Intel Xeon).", "Together these used 30 vCPU-hours."]}}